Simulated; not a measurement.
{"formula": "CaCF", "space_group": "C2/m", "property": "orbital make-up of the electronic states", "method": {"name": "r²SCAN, with Löwdin's projections of the states", "program": "our DFT code", "known_error": "In our tests on 61 crystals, our DFT code and VASP agreed within 0.05 eV on a centre and 1 point on a share nine times in ten, but another choice of orbitals often changes a share by 10 to 60% of itself, and typically moves a centre by 0.1 eV, or by 0.3 for an early metal's d and 0.7 for a metal's p."}, "notes": ["Our DFT code projects the states on free atoms' orbitals, made orthogonal by Löwdin's method, and our own script averages over energy, so counts and shares are approximate.", "A shell's centre is the mean energy of the middle 80% of its filled states, over all its element's atoms, and its marks are the means around their 10% and 90% points. Its count includes its share of the bonds, so a formally empty shell has one too.", "What a shell has below the lowest energy that is counted, as in the 2s bands of N, O and F, is left out, so its count can be short.", "Energies are from the valence-band top, and states are counted down to −12 eV. A shell may have gaps between its marks, so its centre is a mean and needn't be a level. Weight in a distant band can pull a mark far out, and the centre too.", "The shares of the highest filled and the lowest empty state are means over any states that are degenerate with them. Those within 0.3 eV can differ, since a flatter band nearby can outweigh that state.", "The rest of the states lies in shells that aren't named, such as most elements' outer s, or in no orbital, as between the atoms. Most metals' empty p shells aren't projected on, so their neighbours' counts and shares take in part of that weight.", "The empty d shell of Ca is projected on for the shares, and not for the counts.", "The d shell of Ca is wide enough to take in part of the neighbours' states, so its weight in the filled states can be too high.", "The remaining notes are on the crystal's structure and ground state.", "The gap in r²SCAN is typically 20 to 30% too narrow, by our tests."], "values": {"filled_shells": {"C 2p": {"electrons_per_atom": 3.1, "centre_eV": -1.07, "lower_mark_eV": -3.2, "upper_mark_eV": -0.1}, "F 2p": {"electrons_per_atom": 5.8, "centre_eV": -3.93, "lower_mark_eV": -4.6, "upper_mark_eV": -3.2}}, "shares_within_0.3_eV_of_the_valence_band_top_percent": {"C 2p": 67, "Ca 3d": 12, "F 2p": 3, "the rest": 17}, "shares_within_0.3_eV_of_the_conduction_band_bottom_percent": {"Ca 3d": 47, "C 2p": 45, "F 2p": 3, "the rest": 5}, "shares_of_the_highest_filled_state_percent": {"C 2p": 65, "Ca 3d": 11, "F 2p": 5, "the rest": 19}, "shares_of_the_lowest_empty_state_percent": {"Ca 3d": 51, "C 2p": 42, "F 2p": 4, "the rest": 3}}, "structure": {"cell": {"a": 6.716, "b": 3.851, "c": 6.878, "beta": 95.93}, "sites": [["Ca", "4i", 0.1462, 0, 0.2696], ["C", "4i", 0.448, 0, 0.07], ["F", "4i", 0.179, 0, 0.6126]], "relaxed_in": "r²SCAN", "starting_structure": "a calculated one from the Alexandria database"}, "ground_state": {"method": "r²SCAN", "program": "our DFT code", "energy_above_hull_meV_per_atom": 63, "magnetic_order": "none"}, "run_times": {"this_property": ["Our DFT code, r²SCAN single point with density of states, 2 runs (6 atoms, 256 k-points, 2,312-point k-mesh for the density of states): 7 to 10 s each on 16 vCPUs.", "Of these, the runs added for the analysis of the shells (methods run: r²SCAN) used 2.7 vCPU-minutes.", "Of these, the runs added for the analysis of the band edges (methods run: r²SCAN) used 1.9 vCPU-minutes.", "A calculation may also rest on runs that weren't added for it."]}}